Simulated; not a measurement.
{"material": "amorphous Ge₂₂Sb₉Te₄₅Se₂₄", "nominal_atomic_percent": {"Ge": 22.0, "Sb": 9.0, "Se": 24.0, "Te": 45.0}, "how_its_cells_were_made": "A learned potential (a NEP) cooled 6 melts of about 99 atoms (starting temperature 1200 K) at 0.7 K/ps, under 0.3 GPa, and another, PET-MAD, annealed them. VASP, in r²SCAN+rVV10 without spin, then relaxed each glass's atoms and volume at 0 K. The melts were cooled under a load, which was chosen to bring six trial glasses near their measured densities. So fast a quench leaves more disorder than a real glass has, and the composition may really crystallise or unmix.", "cell": "Number 2 of 6. One cell's values scatter about the glass's.", "atoms_in_the_cell": {"Ge": 22, "Sb": 10, "Se": 24, "Te": 45}, "structure": {"method": "A learned potential's quench, last relaxed in r²SCAN+rVV10 by our DFT code.", "cubic_cell_side_angstrom": 14.967, "positions_angstrom": {"Ge": [[12.66, 8.16, 2.77], [7.86, 12.71, 13.46], [12.81, 6.81, 14.06], [7.74, 2.63, 0.74], [3.49, 12.92, 8.54], [4.27, 9.35, 7.7], [6.71, 3.04, 4.51], [6.92, 4.41, 12.55], [0.08, 11.41, 9.3], [7.79, 9.52, 0.14], [8.21, 13.11, 10.52], [5.47, 0.78, 6.89], [10.8, 0.68, 1.07], [4.8, 13.97, 11.54], [14.09, 8.82, 11.54], [3.59, 12.45, 5.0], [8.23, 6.69, 9.57], [4.05, 9.12, 1.37], [4.63, 6.53, 10.4], [11.26, 8.76, 13.92], [13.17, 12.55, 6.45], [3.72, 5.94, 13.88]], "Sb": [[14.86, 4.76, 7.03], [12.43, 13.15, 2.94], [10.46, 2.9, 10.12], [5.29, 14.95, 2.83], [0.65, 8.17, 5.69], [10.42, 2.97, 6.21], [7.09, 4.64, 7.9], [0.09, 5.1, 11.32], [7.95, 10.16, 8.5], [9.65, 10.04, 4.16]], "Se": [[7.2, 2.24, 13.41], [6.48, 7.89, 10.81], [7.35, 11.19, 11.68], [9.33, 12.39, 8.54], [8.98, 8.24, 13.48], [2.92, 0.3, 8.64], [5.95, 7.67, 7.01], [8.76, 11.68, 0.45], [8.32, 2.38, 8.63], [6.1, 5.91, 14.2], [3.99, 11.9, 10.61], [6.49, 14.76, 10.08], [3.02, 7.26, 11.97], [9.59, 13.93, 12.32], [12.63, 4.95, 12.66], [14.9, 7.81, 13.54], [7.75, 9.88, 5.9], [8.4, 0.38, 1.26], [9.81, 8.48, 9.14], [1.62, 11.81, 7.55], [11.86, 0.68, 3.22], [5.21, 12.49, 6.99], [1.09, 10.02, 10.91], [14.19, 13.34, 10.45]], "Te": [[0.39, 11.21, 0.28], [11.34, 2.81, 14.68], [11.3, 7.91, 5.0], [1.75, 2.36, 2.54], [2.76, 11.48, 1.74], [5.4, 9.59, 14.18], [12.88, 5.9, 1.53], [3.49, 0.39, 5.0], [11.83, 13.6, 14.89], [5.53, 13.8, 14.01], [9.56, 4.34, 1.26], [13.6, 14.63, 8.23], [12.45, 4.04, 4.46], [14.36, 2.43, 10.58], [14.91, 9.32, 3.23], [14.81, 13.3, 4.6], [11.6, 9.98, 1.25], [5.47, 8.31, 3.49], [5.66, 12.15, 3.25], [10.77, 12.61, 5.45], [0.7, 3.58, 0.3], [12.14, 10.44, 12.14], [3.16, 9.4, 5.17], [2.53, 6.99, 0.98], [1.13, 12.82, 13.14], [8.47, 4.92, 5.23], [11.3, 4.78, 8.19], [13.22, 10.31, 7.81], [2.53, 14.84, 1.49], [2.79, 3.53, 13.45], [1.47, 5.63, 4.84], [7.6, 0.66, 4.97], [1.85, 4.08, 8.94], [13.69, 7.09, 9.63], [14.19, 2.33, 5.77], [4.78, 3.46, 6.18], [8.06, 8.03, 2.26], [3.7, 6.58, 7.94], [5.19, 3.98, 10.63], [0.51, 0.42, 14.08], [5.67, 3.42, 2.15], [10.95, 0.42, 8.42], [13.08, 0.93, 12.63], [9.26, 5.29, 11.69], [2.67, 0.54, 11.2]]}}, "density": {"method": "The volume that VASP's r²SCAN+rVV10 gave after the learned potential's quench.", "known_error": "It was about 4% under the measured density in 32 chalcogenide glasses and films.", "g_per_cm3": 5.18}, "thermal_conductivity": {"method": "Calculated by the harmonic theory of Allen and Feldman, in r²SCAN+rVV10 without spin, by our plane-wave PAW DFT code. That relaxed the cell's atoms again at its volume, to 0.003 eV/Å, and found its force constants by perturbation theory, at 300 eV and Γ. They were interpolated to 4×4×4 wavevectors, with the long-ranged forces of the Born charges. A mode's diffusivity sums its couplings to the others by the heat flux, and we gave that sum's delta function a Gaussian's standard deviation of 0.31 meV, which is four spacings of the lower half of the modes. The modes have Bose–Einstein statistics, and the structure is frozen at every temperature. Anharmonicity, the long free paths of sound waves, any electrons' heat and a film's interfaces are left out.", "known_error": "It usually reads low, and it failed its check on changes. For about 35 chalcogenide glasses and films at room temperature, it gave a median of about 0.75 of the measured value, and 0.6 to 1.15 for eight in ten. Most bulk selenides read about 0.7, as did Ge₂Sb₂Te₅, the best-measured film, while one laboratory's films and two Te-rich glasses mostly read high. It followed the changes among bulk Ge–Ga–Se glasses, but among like tellurides it did worse than assuming none. Other temperatures are unchecked, and many such glasses soften or crystallise below 600 K.", "at_300_k_w_per_m_k": 0.144, "along_x_y_and_z_at_300_k_w_per_m_k": [0.121, 0.151, 0.158], "by_temperature_w_per_m_k": {"100 K": 0.135, "150 K": 0.14, "200 K": 0.142, "250 K": 0.143, "300 K": 0.144, "400 K": 0.144, "500 K": 0.144, "600 K": 0.145}}, "dielectric_response": {"method": "Perturbation theory in r²SCAN+rVV10 by our DFT code, on one shifted k-point, with the ions' part from the harmonic modes at Γ. One soft mode can dominate that part in a cell.", "known_error": "These weren't checked against measurements, and defect levels in a quenched cell's gap can inflate them. In 99 chalcogenide cells the electronic constant was a median 6% above that of a method in VASP, and the static one 9%. In this cell, the program warned that the k-points may be too few for this response.", "electronic_dielectric_constant": 13.2, "static_dielectric_constant": 31.0, "mean_born_charges_e": {"Ge": 2.3, "Sb": 3.3, "Se": -1.64, "Te": -0.99}}, "run_times": ["r²SCAN+rVV10 relaxation, perturbation theory with a field and Allen–Feldman sums in our DFT code (101 atoms): 3,164 s on 16 vCPUs (AMD EPYC)."]}